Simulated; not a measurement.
{"formula": "LaYMg", "space_group": "I4mm", "property": "Bader charges", "method": {"name": "r²SCAN, with Bader's analysis of the density", "program": "our DFT code", "known_error": "In our tests on over 100 crystals, our DFT code's and VASP's mean charges of an element differed by 0.01 e in the median, and by about 0.3 e at most, in perchlorates, where our DFT code's match a calculation with all the electrons."}, "notes": ["A Bader charge is not an oxidation state: in a salt it's usually smaller, and in an alloy it also counts how the atoms share the space.", "Our own script averages the atoms' charges, and gives any maximum of the density on a bond between two like atoms of a non-metal or metalloid to those atoms.", "Electrons between the atoms, as in an electride, count as an atom's unless the density has a maximum there.", "The remaining notes are on the crystal's structure and ground state.", "r²SCAN can give a metal moments that are too large, or that the real one lacks, and can choose the wrong order."], "caution": "The crystal's structure or ground state is in some doubt; see the notes after the results.", "values": {"mean_charges_e": {"La": 0.34, "Y": 0.5, "Mg": -0.75}, "mean_basin_volumes_Å3": {"La": 34.7, "Y": 29.0, "Mg": 31.0}, "electrons_outside_the_atoms_per_formula_unit": 0.09}, "structure": {"cell": {"a": 3.79, "c": 13.312}, "sites": [["La", "2a", 0, 0, 0], ["Y", "2a", 0, 0, 0.3125], ["Mg", "2a", 0, 0, 0.667]], "relaxed_in": "r²SCAN", "starting_structure": "a calculated one from the Alexandria database"}, "ground_state": {"method": "r²SCAN", "program": "our DFT code", "energy_above_hull_meV_per_atom": 29, "magnetic_order": "ferromagnetic", "kind_of_order_is_decided_in_this_method": false}, "notes_on_the_results": {"notes": ["The density has maxima away from the nuclei, whose 0.09 electrons per formula unit belong to no atom.", "The remaining notes are on the crystal's structure and ground state.", "The magnetic order is undecided, since the lowest states are too close to rank with confidence."]}, "run_times": {"this_property": ["Our DFT code, r²SCAN single point with Bader charges (3 atoms, 3,200 k-points, spin-polarised): 2.2 min on 4 vCPUs (AMD EPYC)."]}}